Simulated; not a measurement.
{"formula": "PdAg3Zn4", "space_group": "Pmna", "property": "electric field gradients and quadrupole couplings", "method": {"name": "r²SCAN", "program": "our DFT code", "known_error": "In our tests on 74 crystals, 83 quadrupole couplings of various elements lay typically 10% from the measured ones, and within 25% four times in five, though small ones can be far off."}, "notes": ["The gradients are for atoms at rest. Vzz is the tensor's principal value of largest size. A coupling is the size of eQVzz/h, for the isotope's tabulated quadrupole moment Q (Stone, IAEA, INDC(NDS)-0833, 2021). A site's number counts its element's sites in the structure's order.", "The gradient at Pd is what is left of large parts that cancel. In our repeats of gradients over 0.3 × 10²¹ V/m² that passed our other checks, our DFT code's and VASP's sizes differed by over a quarter at 3 of 36 sites of Pd and 12 of 55 of Pt."], "caution": "Some of these results are doubtful; see the notes after them.", "values": {"sites": {"Pd": {"Vzz_1e21_V_per_m2": -2.96, "asymmetry": 0.67, "isotope": "105Pd", "quadrupole_coupling_size_MHz": 47.2, "highest_NQR_line_MHz": 13.2}, "Ag1": {"Vzz_1e21_V_per_m2": -5.47, "asymmetry": 0.48}, "Ag2": {"Vzz_1e21_V_per_m2": -5.58, "asymmetry": 0.47}, "Zn1": {"Vzz_1e21_V_per_m2": -3.95, "asymmetry": 0.16, "Vzz_axis": "along c (towards a neighbouring Pd)", "isotope": "67Zn", "quadrupole_coupling_size_MHz": 11.6, "highest_NQR_line_MHz": 3.47}, "Zn2": {"Vzz_1e21_V_per_m2": 1.81, "asymmetry": 0.71, "Vzz_axis": "at 69° to its shortest bond (to Ag)", "isotope": "67Zn", "quadrupole_coupling_size_MHz": 5.35, "highest_NQR_line_MHz": 1.48}, "Zn3": {"Vzz_1e21_V_per_m2": -2.36, "asymmetry": 0.39, "Vzz_axis": "at 45° to its shortest bond (to Ag)", "isotope": "67Zn", "quadrupole_coupling_size_MHz": 6.96, "highest_NQR_line_MHz": 2.03}}}, "structure": {"cell": {"a": 7.997, "b": 5.629, "c": 5.443}, "sites": [["Pd", "2a", 0, 0, 0], ["Ag", "2d", 0, 0.5, 0], ["Ag", "4g", 0.25, 0.2582, 0.25], ["Zn", "2b", 0.5, 0, 0], ["Zn", "2c", 0.5, 0.5, 0], ["Zn", "4g", 0.25, 0.7687, 0.25]], "relaxed_in": "r²SCAN", "starting_structure": "a calculated one from the Alexandria database"}, "ground_state": {"method": "r²SCAN", "program": "our DFT code", "energy_above_hull_meV_per_atom": 79, "magnetic_order": "none"}, "notes_on_the_results": {"notes": ["At Zn3, a coarser mesh of k-points changes the gradient by 7%.", "At Pd, Ag1 and Ag2, a coarser mesh of k-points may change the gradient by up to a quarter, or by 0.04 × 10²¹ V/m² where it is small."]}, "run_times": {"this_property": ["Our DFT code, r²SCAN single point with electric field gradients, 2 runs (16 atoms): 34 s (392 k-points) and 35 s (756 k-points) on 16 vCPUs (Intel Xeon)."]}}